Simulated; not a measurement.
{"film": "amorphous LaAlO₃", "guest": "Ni", "method": "Plane-wave PAW DFT in our DFT code, at Γ, in fixed periodic cells with one added atom of the guest. Many starts were proposed by a learned potential, and r²SCAN found every structure here, with a cutoff of 330 eV, coarse grids and a held total spin. Energies are single points at those structures, with a free spin and the program's search for lower electronic states, in r²SCAN, r²SCAN+rVV10 and PBEsol at 570 eV, and in HSE06 and DD-PBE0 at 510 eV. (The cutoffs are smooth, and the program's warnings quote their upper ends, 10% higher.) Another method may prefer another site, spin or path than r²SCAN's. DD-PBE0 is PBE0 with 1/ε∞ of exact exchange, here 0.29. A full shell with a wide gap was tested for a magnetic state only in r²SCAN. There is no spin–orbit coupling, and no thermal or zero-point term. A cell's highest filled and lowest empty Kohn–Sham levels are given where they lie at the guest, shifted for its images, which can put them outside the gap.", "cells": "The film is modelled by 6 periodic cells, with no surface, which were chosen from 8 for a low energy and a wide gap. First the learned potential PET-MAD-S 1.6 quenched them from the melt at a median rate of about 60 K/ps, with springs to keep hot anions from pairing. r²SCAN, in an earlier build of our DFT code, then aged each by keeping whichever of over 100 local disturbances lowered it, and r²SCAN+rVV10 relaxed it to zero stress. This record uses 2 of them.", "check_against_measurements": "We found no measured energy of solution or charge level to check these against. Ten ions' bonds in silica, two silicate glasses and As₂Se₃ were a mean of 3.7% from those in X-ray absorption, and mostly too long, which missed our mark of 3%. The measured ions have compensating charges nearby, which these lack, and six are in a glass of another composition.", "known_errors": "Cells scatter by a median 0.14 eV, and in 10 trials another seed's first search moved the stablest energy by a mean of 0.15 eV (each about 6% of a typical one), and at worst by 0.65 eV. In cells four times as large, 9 energies at charge +1 moved by a mean of 0.02 eV (about 1%), 16 at +2 by 0.10 eV (2%), and 10 at higher charges by 0.25 eV (5%), and at worst by 0.53 eV. About a tenth of charged sites have a potential that is centred away from the guest, and can be further off. VASP's r²SCAN, at the same structures, differed from 21 energies of solution by a mean of 0.04 eV (1.5%). A search twice as hard found a site over 0.1 eV lower for 16 of 81 charges, and ended that much higher for 3. Real films have rarer and deeper sites, and other defects, than a few small cells do, and their density may differ.", "film_alone": {"atoms_in_a_cell": {"Al": 21, "La": 21, "O": 63}, "density_g_per_cm3": 4.99, "r²SCAN_permittivity_at_Γ_as_a_median_of_three_cells": {"static": 16.14, "optical": 3.48}, "gap_at_Γ_eV": {"r²SCAN": 4.15, "r²SCAN+rVV10": 4.06, "PBEsol": 3.61, "HSE06": 5.2, "DD-PBE0": 6.3}}, "definitions": "An energy of solution is that of moving one atom from its own crystal (ferromagnetic fcc Ni, relaxed in each semilocal method on a dense mesh), or from the vacuum, to the lowest site found in a cell. Any electrons go to or from the middle of that method's gap. A real contact sets another Fermi level, and each eV higher adds the charge × 1 eV, so a negative energy needn't mean that the metal dissolves. A charge is the whole cell's, and needn't be the guest's oxidation state. Its images are corrected by Kumagai and Oba's scheme. Charges from −1 to +3 were tried. A learned potential relaxed over 100 starts in a cell, in its voids and its bonds, and at each charge r²SCAN relaxed the lowest few and some others. In cell 1 r²SCAN also started from low sites found there for Zn, Ti and W. In cell 2 r²SCAN also started from low sites found there for Cu, Co and W. The guest replaces no atom, so a slow reaction with the film could end lower. A charge has values only if r²SCAN leaves no loose electron, hole or spin in the film in at least half of the cells, though the film's own bonds may take up or give a pair of electrons. A level under 0 or over the gap lies in a band. Two of the film's atoms count as bonded up to 0.33 Å over their covalent radii's sum, unless both are Si, Ge, B or P and they share two or more N, O or C neighbours. A bond is listed as broken or made only if their distance also changes by over 0.5 Å, and a metal's contacts with metals, Si or Ge aren't listed.", "stablest_charge_at_mid-gap": {"r²SCAN": "+2", "r²SCAN+rVV10": "+2", "PBEsol": "+2", "HSE06": "+2", "DD-PBE0": "+2"}, "its_mean_energy_of_solution_eV": {"from_its_crystal": {"r²SCAN+rVV10": 0.62, "PBEsol": 1.44}, "from_the_free_atom": {"r²SCAN": -3.8, "r²SCAN+rVV10": -4.23, "PBEsol": -4.02, "HSE06": -3.42, "DD-PBE0": -3.59}}, "references'_moments_μB": {"the_free_atom": 2.0, "an_atom_of_its_crystal": {"r²SCAN": 0.7, "r²SCAN+rVV10": 0.7, "PBEsol": 0.6}}, "mean_charge_levels_over_the_valence_edge_eV": {"r²SCAN": {"+3/+2": 0.33, "+2/+1": 2.3, "+1/0": 2.73, "0/−1": 3.88}, "r²SCAN+rVV10": {"+3/+2": 0.3, "+2/+1": 2.29, "+1/0": 2.73, "0/−1": 3.87}, "PBEsol": {"+3/+2": 0.19, "+2/+1": 1.84, "+1/0": 1.86, "0/−1": 3.61}, "HSE06": {"+3/+2": 0.8, "+2/+1": 3.0, "+1/0": 3.73, "0/−1": 4.56}, "DD-PBE0": {"+3/+2": 1.34, "+2/+1": 3.67, "+1/0": 4.5, "0/−1": 5.15}}, "methods_agree_on": {"the_stablest_charge": true, "the_sign_from_its_crystal": true, "the_sign_from_the_free_atom": true}, "by_charge": {"−1": {"mean_from_its_crystal_eV": {"r²SCAN": 3.48, "r²SCAN+rVV10": 3.42, "PBEsol": 3.33}, "mean_from_the_free_atom_eV": {"r²SCAN": -1.11, "r²SCAN+rVV10": -1.43, "PBEsol": -2.13, "HSE06": 0.07, "DD-PBE0": 0.29}, "r²SCAN_lowest_sites": {"cell 1": {"from_its_crystal_eV": 3.78, "charge_correction_in_that_eV": 0.1, "film's_bonds_changed": {"broken": {"La–O": 1}, "made": {"La–O": 1}}, "neighbours_Å": "O 1.83, O 1.86", "guest's_Bader_charge_e": -0.2, "cell's_moment_μB": 1.0, "guest's_Hirshfeld_moment_μB": 0.18, "atoms_within_3.6_Å_of_the_guest_xyz": "O -1.40 0.09 -1.18; O 1.39 -0.16 1.23; Al 0.51 0.92 2.35; Al 2.10 -1.52 0.35; La -1.96 2.01 0.18; O 1.57 -2.04 -1.24; Al -2.48 -1.26 -0.90; La -0.02 1.18 -2.87; O -1.17 1.46 2.48; O 2.19 0.95 -2.01; La 2.69 1.68 0.02; O -3.17 -1.04 0.76; Al 2.56 -0.78 -2.16; O 3.48 -0.72 -0.38"}, "cell 2": {"from_its_crystal_eV": 3.18, "charge_correction_in_that_eV": 0.08, "film's_bonds_changed": {"broken": {"Al–O": 1, "La–O": 2}, "made": {"La–O": 1}}, "neighbours_Å": "O 1.93, O 1.96, Al 2.29, La 2.89, La 3.50", "guest's_Bader_charge_e": -0.64, "cell's_moment_μB": 1.0, "guest's_Hirshfeld_moment_μB": 0.7, "highest_filled_level": {"over_the_film's_valence_edge_eV": 2.48, "share_on_the_guest": 0.39}, "lowest_empty_level": {"over_the_film's_valence_edge_eV": 3.87, "share_on_the_guest": 0.57}, "atoms_within_3.6_Å_of_the_guest_xyz": "O 1.66 0.91 -0.33; O -0.53 -1.88 -0.03; Al -1.99 1.01 -0.50; Al -1.84 -1.25 1.05; La 1.92 -2.01 -0.79; Al 2.52 0.85 1.19; O 2.26 -0.81 1.71; La 0.24 3.09 0.67; O 0.69 -1.43 -2.77; O -3.18 -0.01 0.44; O 1.48 1.86 2.25; O -2.17 1.09 -2.23; O -2.11 2.62 0.25; O -1.55 -1.27 2.80; La 0.31 0.21 3.48"}}}, "0": {"mean_from_its_crystal_eV": {"r²SCAN": 1.67, "r²SCAN+rVV10": 1.58, "PBEsol": 1.53}, "mean_from_the_free_atom_eV": {"r²SCAN": -2.92, "r²SCAN+rVV10": -3.27, "PBEsol": -3.93, "HSE06": -1.88, "DD-PBE0": -1.72}, "r²SCAN_lowest_sites": {"cell 1": {"from_its_crystal_eV": 1.98, "film's_bonds_changed": {"broken": {"La–O": 1}, "made": {"La–O": 1}}, "neighbours_Å": "O 1.82, O 1.84", "guest's_Bader_charge_e": 0.06, "cell's_moment_μB": 0, "highest_filled_level": {"over_the_film's_valence_edge_eV": 1.88, "share_on_the_guest": 0.83}, "atoms_within_3.6_Å_of_the_guest_xyz": "O -1.42 0.07 -1.13; O 1.36 -0.20 1.23; Al 0.51 0.83 2.41; Al 2.10 -1.59 0.41; O 1.46 -2.04 -1.15; La -2.00 1.96 0.25; Al -2.48 -1.31 -0.86; O 2.11 0.86 -1.89; La -0.06 1.02 -2.91; O -1.17 1.38 2.51; La 2.76 1.59 0.07; Al 2.53 -0.86 -2.11; O -3.16 -1.08 0.80; O 1.47 2.32 2.28; O 3.48 -0.83 -0.34"}, "cell 2": {"from_its_crystal_eV": 1.37, "film's_bonds_changed": {"broken": {"La–O": 1}, "made": {"La–O": 1}}, "neighbours_Å": "O 1.81, O 1.86", "guest's_Bader_charge_e": 0.04, "cell's_moment_μB": 0, "highest_filled_level": {"over_the_film's_valence_edge_eV": 2.2, "share_on_the_guest": 0.84}, "atoms_within_3.6_Å_of_the_guest_xyz": "O -1.50 -0.63 -0.79; O 1.62 0.69 0.59; Al -0.64 -1.21 -2.25; Al 2.25 -0.81 1.30; La 1.96 1.04 -1.86; La 0.43 2.95 1.06; O 1.17 -1.67 2.43; La -2.46 1.68 -1.20; O -2.89 1.05 1.00; O -0.59 1.73 2.71; O -0.36 1.71 -2.80; Al -2.07 0.85 2.51; O -0.13 -2.86 -1.78; O 2.62 -2.15 0.20; O 0.84 -0.82 -3.19"}}}, "+1": {"mean_from_its_crystal_eV": {"r²SCAN": 1.02, "r²SCAN+rVV10": 0.88, "PBEsol": 1.47}, "mean_from_the_free_atom_eV": {"r²SCAN": -3.57, "r²SCAN+rVV10": -3.97, "PBEsol": -3.99, "HSE06": -3.01, "DD-PBE0": -3.07}, "r²SCAN_lowest_sites": {"cell 1": {"from_its_crystal_eV": 1.1, "film's_bonds_changed": {"broken": {"Al–O": 1, "La–O": 8}, "made": {"La–O": 13}}, "neighbours_Å": "O 2.04, O 2.07, O 2.10, O 2.10, La 2.82", "guest's_Bader_charge_e": 0.73, "cell's_moment_μB": 1.0, "guest's_Hirshfeld_moment_μB": 0.95, "highest_filled_level": {"over_the_film's_valence_edge_eV": 2.21, "share_on_the_guest": 0.85}, "atoms_within_3.6_Å_of_the_guest_xyz": "O 1.08 -0.44 1.68; O -1.96 0.24 -0.62; O 0.29 -1.46 -1.48; O -0.04 1.95 0.79; La -1.10 -1.43 2.17; O -0.13 1.32 -2.80; La -1.18 2.71 -1.03; Al -0.52 -2.98 -1.14; Al 2.61 -1.26 1.67; Al -3.34 0.33 0.45; La -1.61 -0.50 -2.93; La 2.12 2.31 1.35; O -1.42 -3.12 0.40; O -2.86 0.76 2.05"}, "cell 2": {"from_its_crystal_eV": 0.94, "charge_correction_in_that_eV": 0.1, "film's_bonds_changed": {"broken": {"Al–O": 2, "La–O": 9}, "made": {"Al–O": 3, "La–O": 12}}, "neighbours_Å": "O 1.94, O 1.94, O 1.97, O 2.44", "guest's_Bader_charge_e": 0.67, "cell's_moment_μB": 1.0, "guest's_Hirshfeld_moment_μB": 0.91, "highest_filled_level": {"over_the_film's_valence_edge_eV": 2.03, "share_on_the_guest": 0.87}, "atoms_within_3.6_Å_of_the_guest_xyz": "O -0.86 -1.43 0.98; O 0.90 1.07 -1.34; O -0.79 1.44 1.09; O 0.98 -1.84 -1.28; Al 1.75 -0.40 -1.87; Al 0.30 -2.37 1.88; La -1.28 -2.62 -1.18; O -3.15 -0.39 -0.75; La -2.05 -0.02 2.55; La -2.21 2.60 -0.22"}}}, "+2": {"mean_from_its_crystal_eV": {"r²SCAN+rVV10": 0.62, "PBEsol": 1.44}, "mean_from_the_free_atom_eV": {"r²SCAN": -3.8, "r²SCAN+rVV10": -4.23, "PBEsol": -4.02, "HSE06": -3.42, "DD-PBE0": -3.59}, "r²SCAN_lowest_sites": {"cell 1": {"from_its_crystal_eV": 0.75, "charge_correction_in_that_eV": 0.25, "film's_bonds_changed": {"broken": {"Al–O": 1, "La–O": 9}, "made": {"La–O": 12}}, "neighbours_Å": "O 1.99, O 2.01, O 2.02, O 2.10, O 2.27", "guest's_Bader_charge_e": 1.25, "cell's_moment_μB": 2.0, "guest's_Hirshfeld_moment_μB": 1.67, "highest_filled_level": {"over_the_film's_valence_edge_eV": 0.01, "share_on_the_guest": 0.37}, "lowest_empty_level": {"over_the_film's_valence_edge_eV": 2.4, "share_on_the_guest": 0.8}, "atoms_within_3.6_Å_of_the_guest_xyz": "O 0.76 -0.71 1.69; O 0.20 -1.63 -1.16; O -2.02 -0.10 -0.11; O -0.12 1.83 1.02; O -0.12 1.04 -2.01; La -1.49 2.67 -0.60; La -1.75 -0.65 -2.58; La -1.31 -1.53 2.52; Al -0.64 -3.13 -0.79; Al 2.37 -1.32 1.98; Al 1.30 1.87 -2.62; La 2.02 2.40 1.59; Al -3.46 0.17 0.84"}, "cell 2": {"charge_correction_in_that_eV": 0.38, "film's_bonds_changed": {"broken": {"Al–O": 2, "La–O": 9}, "made": {"Al–O": 3, "La–O": 12}}, "neighbours_Å": "O 1.85, O 1.86, O 1.88, O 1.93", "guest's_Bader_charge_e": 0.99, "cell's_moment_μB": 0, "highest_filled_level": {"over_the_film's_valence_edge_eV": 0.7, "share_on_the_guest": 0.74}, "lowest_empty_level": {"over_the_film's_valence_edge_eV": 2.76, "share_on_the_guest": 0.59}, "atoms_within_3.6_Å_of_the_guest_xyz": "O -0.85 -1.28 1.03; O -0.72 1.38 1.01; O 0.86 1.17 -1.19; O 0.74 -1.45 -1.03; Al 1.73 -0.24 -1.82; Al 0.28 -2.28 1.93; La -1.40 -2.58 -1.13; O -3.18 -0.31 -0.71; La -2.11 0.05 2.62; La -2.22 2.66 -0.19"}}}, "+3": {"mean_from_its_crystal_eV": {"r²SCAN": 2.55, "r²SCAN+rVV10": 2.35, "PBEsol": 3.05}, "mean_from_the_free_atom_eV": {"r²SCAN": -2.05, "r²SCAN+rVV10": -2.49, "PBEsol": -2.4, "HSE06": -1.62, "DD-PBE0": -1.77}, "r²SCAN_lowest_sites": {"cell 1": {"from_its_crystal_eV": 2.52, "charge_correction_in_that_eV": 0.68, "film's_bonds_changed": {"broken": {"Al–O": 1, "La–O": 11}, "made": {"La–O": 13}}, "neighbours_Å": "O 1.88, O 1.88, O 1.90, O 2.03, O 2.04", "guest's_Bader_charge_e": 1.42, "cell's_moment_μB": 1.0, "guest's_Hirshfeld_moment_μB": 0.94, "lowest_empty_level": {"over_the_film's_valence_edge_eV": 0.59, "share_on_the_guest": 0.45}, "atoms_within_3.6_Å_of_the_guest_xyz": "O 0.18 -1.57 -1.01; O 0.67 -0.77 1.58; O -0.11 1.64 0.96; O -0.09 0.94 -1.79; O -2.03 -0.13 -0.07; La -1.57 2.66 -0.55; La -1.81 -0.66 -2.57; Al -0.68 -3.11 -0.68; La -1.40 -1.52 2.57; Al 2.31 -1.31 1.96; Al 1.27 1.84 -2.52; La 2.04 2.41 1.59; O 1.85 2.82 -1.16; Al -3.49 0.17 0.86"}, "cell 2": {"from_its_crystal_eV": 2.57, "charge_correction_in_that_eV": 0.9, "film's_bonds_changed": {"broken": {"La–O": 15}, "made": {"La–O": 10}}, "neighbours_Å": "O 1.78, O 1.87, O 1.87, O 1.92", "guest's_Bader_charge_e": 1.46, "cell's_moment_μB": 3.0, "guest's_Hirshfeld_moment_μB": 1.97, "highest_filled_level": {"over_the_film's_valence_edge_eV": -0.61, "share_on_the_guest": 0.36}, "lowest_empty_level": {"over_the_film's_valence_edge_eV": 0.65, "share_on_the_guest": 0.63}, "atoms_within_3.6_Å_of_the_guest_xyz": "O -0.55 -1.67 0.29; O 1.76 0.58 0.28; O -0.06 0.74 -1.72; O -1.63 0.84 0.58; Al -1.46 1.33 2.26; Al 2.79 -0.60 1.08; Al 0.06 -0.41 -3.04; O 1.82 -1.49 2.21; O 0.52 -2.01 -2.50; La -2.89 -1.37 0.80; La -2.25 1.98 -1.51; O -0.11 2.41 2.44; La 2.54 1.52 -1.83"}}}}, "doubts": ["Some of these results are doubtful; see the notes after them."], "notes_on_the_results": {"doubts": ["At charge −1 in cell 1, in r²SCAN, r²SCAN+rVV10, PBEsol, HSE06 and DD-PBE0, an electron lies in the film, away from the guest.", "At charge +2, the cells' sites rank quite differently in PBEsol than in r²SCAN, so the mean there is probably too high, and its levels unsure."]}, "run_times": ["the guest's starting places, by geometry alone, 2 runs: 10 s each on 4 vCPUs (Intel Xeon).", "relaxations with a learned potential, and not DFT, 20 runs (106 atoms): 5 to 17 s each on one shared H100.", "relaxations at each charge, in r²SCAN at the searches' cutoff, in our DFT code, 2 runs (106 atoms): 241 to 270 s each on one H100.", "relaxations at each charge, in r²SCAN at the searches' cutoff, in our DFT code, 10 runs (106 atoms): 348 to 1,472 s each on 4 vCPUs (AMD EPYC, Intel Xeon).", "relaxations of the film with the guest taken out, in r²SCAN at the searches' cutoff, in our DFT code, 8 runs (105 atoms): 116 to 856 s each on 4 vCPUs (AMD EPYC, AMD EPYC 9755, Intel Xeon).", "single points in r²SCAN, with the search for lower states, in our DFT code, 8 runs (105 atoms): 48 to 339 s each on 8 vCPUs (AMD EPYC, AMD EPYC 9755).", "single points in r²SCAN, then r²SCAN+rVV10, then PBEsol, with the search for lower states, in our DFT code, 12 runs (105 to 106 atoms): 85 to 1,157 s each on 8 vCPUs (AMD EPYC, AMD EPYC 9755, Intel Xeon).", "single points in HSE06, then DD-PBE0, with the search for lower states, in our DFT code, 2 runs (105 atoms): 16 to 19 s each on one H200.", "single points in HSE06, then DD-PBE0, with the search for lower states, in our DFT code, 10 runs (106 atoms): 29 to 133 s each on one H100.", "the free atom in r²SCAN, in our DFT code (1 atoms): 366 s on 8 vCPUs (AMD EPYC).", "the free atom in r²SCAN+rVV10, in our DFT code (1 atoms): 402 s on 8 vCPUs (AMD EPYC).", "the free atom in PBEsol, in our DFT code (1 atoms): 344 s on 8 vCPUs (AMD EPYC).", "the free atom in HSE06, in our DFT code (1 atoms): 171 s on 8 vCPUs (AMD EPYC).", "the free atom in DD-PBE0, in our DFT code (1 atoms): 194 s on 8 vCPUs (Intel Xeon).", "the guest's own crystal, relaxed in r²SCAN, in our DFT code (1 atoms): 9 s on 8 vCPUs (AMD EPYC).", "the guest's own crystal, relaxed in r²SCAN+rVV10, in our DFT code (1 atoms): 8 s on 8 vCPUs (AMD EPYC).", "the guest's own crystal, relaxed in PBEsol, in our DFT code (1 atoms): 8 s on 8 vCPUs (AMD EPYC)."]}